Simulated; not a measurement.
{"step": "AlClI3* → AlClI2* + I*", "face": "IrAl(110)", "about": "Part of a network of reactions for the thermal atomic layer deposition of IrAl on itself. The slab was cut from the crystal at rev-vdW-DF2's lattice (a = 3.006 Å), and is 6.5 Å thick, with its lowest 50% of atoms held and Al and Ir outermost. In rev-vdW-DF2 it had the lowest surface energy, by only 1 to 3%, of 8 endings of 5 low-index faces that aren't polar, each in its smallest cell, at chemical potentials midway between those of the film's equilibria with its two neighbouring solids. In rev-vdW-DF2's tests of this slab with Cl, CO and an adatom, a finer k-mesh than the energies' moved an energy of adsorption by up to 0.04 eV (2.2%), a wider cell (where the site was the same) by 0.02 eV (1.0%), and more held layers by 0.08 eV (4.1%), where the percentages are of those energies' mean size.", "method": "Plane-wave PAW DFT in our DFT code. rev-vdW-DF2 made the structures and vibrations, from starts that learned potentials proposed, and r²SCAN+rVV10, optB88-vdW and RPBE are single points on those structures. optB88-vdW is close kin to rev-vdW-DF2, so their agreement shows little, and RPBE has no dispersion, so it binds large fragments too weakly. A star marks what is adsorbed. Each fragment is alone in its cell on a clean face, where a film that grows is crowded and rough. Energies are electronic, with no zero-point energy unless they say so. The slab is Al32Ir32, with its lowest 32 atoms held, in a cell of 1.02 nm² by 25 Å, with a dipole correction. Its k-mesh is 2×2 shifted for structures and 3×3 for energies, which are extrapolated from a Gaussian smearing of 0.2 eV. Each energy had a search for lower electronic states. rev-vdW-DF2's also tested for a magnet, and the other methods have spin only where it found one. Wavenumbers are with the slab held still, so by the reduced mass the stretch of a bond to one of its atoms is too low, by up to about half where that atom is much the lighter. Reactants and products are each at their lowest found, and apart, from runs that aren't among those timed here. Atoms count as bonded within 1.22 times the sum of their covalent radii plus 0.1 Å, and hollows of different stacking aren't told apart.", "search": "The learned potential PET-MAD began 18 scans and 40 guesses with the bonds half made, and refined the lowest, which it also tried at 24 other places. Another learned potential climbed from 32 copies of the lowest tops. A second search began from a low pose of AlClI3* that DFT had relaxed, and DFT also tried pulling that apart. DFT tried 3 of the lowest paths, and a lower one may exist. Moves between sites and conformers are taken to be faster than the step. One calculator jumped between all these structures, which is the likely cause of any warning on its trajectory's energy.", "known_errors": ["Against 15 barriers of small molecules on Ru, Rh, Ir and NiAl, derived from measurements (three are those of functionals that match molecular beams, one of them RPBE), the mean absolute error was 0.41 eV (46% of the mean size) in rev-vdW-DF2, 0.50 (55%) in r²SCAN+rVV10, 0.35 (39%) in optB88-vdW and 0.16 (18%) in RPBE. On average rev-vdW-DF2 put the 7 from the gas 0.56 eV (77%) too low, the 5 splittings on the surface 0.29 eV (31%) too low and the 3 recombinations 0.28 eV (22%) too high. In rev-vdW-DF2, 29 differences between them of over 0.2 eV (0.87 on average) were 58% off, and 86% had the right sign. So rev-vdW-DF2 missed our pass mark (0.2 eV and 25%, with differences under 50% off and 85% right in sign). RPBE met it. Trends between faces are barely tested. No measured case had a halogen, a precursor or a large ligand, or was on Mo or a silicide.", "In all 26 whole reactions that were checked against tabulated enthalpies (of metal halides, carbonyls and RuO₄), all four methods put the way from the gaseous precursor to the film too far uphill, by a mean 1.6 to 1.9 eV a molecule (47% to 57% of the mean size). Their spread doesn't show this error, and how it's shared among the steps is unknown.", "A random 162 steps were searched again on PET-MAD alone, about three times as hard and from another seed. In rev-vdW-DF2 its top was over 0.1 eV lower (about 14% of a typical barrier) in 24, and that much higher in 11. Only 10 of the lower ones were converged saddles that lead to the products, and those were at most 0.5 eV lower.", "As a test of the program alone, VASP made r²SCAN+rVV10 single points on the same structures for 1099 steps of smaller fragments without spin. Its barriers differed from our DFT code's by a mean 0.004 eV (0.6% of their mean size), and by at most 0.03."], "outcome": "The top is a saddle that was converged on DFT's forces, with a negative curvature along its mode. DFT relaxations from its two sides gave the structures before and after it. Those could stop at 0.05 eV/Å, so either may be a shelf and no true minimum. The Al–I distance is already 3.31 Å in the minimum before this saddle, as such a bond is stretched in the reactant too.", "top_above_the_reactants_eV": {"rev-vdW-DF2": 0.02, "r²SCAN+rVV10": 0.04, "optB88-vdW": 0.01, "RPBE": 0.02, "range": "0.03 eV, of values near zero (0.03 eV without RPBE)"}, "reaction_energy_eV": {"rev-vdW-DF2": -0.56, "r²SCAN+rVV10": -0.56, "optB88-vdW": -0.56, "RPBE": -0.66, "range": "0.10 eV, 17% of their mean size (0.00 eV without RPBE)", "signs": "agree"}, "rates": {"about": "By transition-state theory, at kT/h over the highest in free energy of the top and the two sides, with no tunnelling, diffusion or count of equivalent paths. Where two fragments meet, a constant is per site, and is to be multiplied by both coverages. The adsorbate's atoms vibrate harmonically on a rigid slab, with imaginary modes and those under 50 cm⁻¹ raised to that, which understates the entropy of what is loosely bound.", "°C": [200, 300, 400], "forward": {"rev-vdW-DF2_zero_point_change_to_the_top_eV": 0.0, "rev-vdW-DF2_prefactor_over_the_top_at_300_°C_per_s": "1.5e+12", "log10_rate_constant_per_s": {"rev-vdW-DF2": [12.0, 12.0, 12.0], "r²SCAN+rVV10": [11.7, 11.8, 11.9], "optB88-vdW": [12.1, 12.1, 12.1], "RPBE": [12.0, 12.0, 12.0], "range": [0.4, 0.3, 0.2], "range_without_RPBE": [0.4, 0.3, 0.2]}}, "backward": {"rev-vdW-DF2_zero_point_change_to_the_top_eV": 0.0, "rev-vdW-DF2_prefactor_over_the_top_at_300_°C_per_s": "1.3e+12", "log10_rate_constant_per_s": {"rev-vdW-DF2": [5.9, 7.0, 7.8], "r²SCAN+rVV10": [5.7, 6.8, 7.6], "optB88-vdW": [6.0, 7.1, 7.8], "RPBE": [4.9, 6.1, 7.0], "range": [1.1, 1.0, 0.8], "range_without_RPBE": [0.3, 0.3, 0.2]}}}, "in_rev-vdW-DF2": {"apart": {"AlClI3*": "Al to 2 Al and 2 Ir; I to 1 Al and 2 Ir (×2); I to 1 Al", "AlClI2*": "Al to 1 Al and 1 Ir; I to 1 Ir; I to 1 Al and 1 Ir", "I*": "I to 1 Al and 2 Ir"}, "along_the_path": {"before": {"eV_against_the_top_on_the_structures_mesh": 0.0, "parting_Al1–I3_Å": 3.31, "bonded": "Al to 2 Al and 2 Ir; I to 1 Al and 2 Ir (×2); I to 1 Al"}, "top": {"eV_against_the_top_on_the_structures_mesh": 0.0, "parting_Al1–I3_Å": 3.39, "bonded": "Al to 2 Al and 2 Ir; I to 1 Al and 2 Ir (×2); I to 1 Al"}, "after": {"eV_against_the_top_on_the_structures_mesh": -0.59, "parting_Al1–I3_Å": 4.51, "bonded": "Al to 2 Al and 2 Ir; I to 2 Al and 1 Ir; I to 1 Al and 2 Ir; I to 1 Al and 1 Ir"}}, "at_the_top": {"bonds_to_the_slab_Å": {"Al1–Ir(s)": [2.52, 2.58], "Al1–Al(s)": [2.89, 3.0], "I3–Ir(s)": [2.73, 3.1], "I3–Al(s)": [2.92], "I4–Ir(s)": [2.74, 2.88], "I4–Al(s)": [2.93], "I5–Al(s)": [3.24]}, "own_bonds_Å": {"Al1–Cl2": 2.15, "Al1–I5": 2.57}, "bader_charge_e": 0.18, "bader_charges_e": {"Al1": 2.07, "Cl2": -0.81, "I3": -0.23, "I4": -0.19, "I5": -0.67}, "work_function_eV": {"clean": 5.22, "with_it": 5.17}, "d_band_centre_of_the_bonded_atoms_when_clean_eV": -1.69, "largest_move_of_a_slab_atom_Å": 0.18, "wavenumbers_cm-1": "15 22 32 41 43 64 67 87 94 120 122 165 175 332 474", "structure_Å": "Al1 0.00 0.00 1.96; Cl2 -1.42 0.95 3.26; I3 1.50 3.02 2.27; I4 -2.27 -2.45 2.21; I5 1.79 -1.29 3.27; Al(s) -1.87 1.24 -0.03; Al(s) 1.72 -1.30 0.04; Ir(s) -0.94 -1.29 -0.07; Ir(s) 0.79 1.18 -0.12; Al(s) -0.16 3.70 -0.04; Ir(s) 2.53 3.55 -0.21; Al(s) -3.63 -1.19 -0.06; Ir(s) -2.61 -3.69 -0.21"}}, "notes": ["Past the top further bonds part, to give AlClI* + 2 I*, so the path doesn't end at the equation's products, and any backward rate follows only from detailed balance."], "doubts": ["Some of these results are doubtful; see the notes after them."], "notes_on_the_results": {"doubts": ["AlClI3* is 0.86 eV higher in rev-vdW-DF2 in the lowest pose found with no bond past the usual limit.", "On a rigid slab the saddle has no imaginary mode, so its lowest one is left out of the rates."]}, "run_times": ["a search for a fragment's poses with the learned potential PET-MAD (69 atoms): 320 s on 16 vCPUs (Intel Xeon).", "a search for a step's saddles with the learned potential PET-MAD, 2 runs (69 atoms): 649 to 994 s each on 16 vCPUs (AMD EPYC, Intel Xeon).", "rev-vdW-DF2 search for a saddle and its ends in our DFT code, with the learned potential PET-MAD choosing the steps, 3 runs (69 atoms): 400 to 940 s each on 16 vCPUs (AMD EPYC).", "rev-vdW-DF2 relaxation of a slab in our DFT code (64 atoms): 18 s on 16 vCPUs (AMD EPYC).", "rev-vdW-DF2 single point on a slab in our DFT code, with a search for lower electronic states, 3 runs (64 to 69 atoms): 13 to 163 s each on 16 vCPUs (AMD EPYC).", "r²SCAN+rVV10 single point on a slab in our DFT code, with a search for lower electronic states, 2 runs (64 to 69 atoms): 79 to 284 s each on 16 vCPUs (AMD EPYC, Intel Xeon).", "optB88-vdW single point on a slab in our DFT code, with a search for lower electronic states, 2 runs (64 to 69 atoms): 30 to 70 s each on 16 vCPUs (AMD EPYC).", "RPBE single point on a slab in our DFT code, with a search for lower electronic states, 2 runs (64 to 69 atoms): 19 to 32 s each on 16 vCPUs (AMD EPYC).", "searches for saddles and their ends with a learned potential, and not DFT (69 atoms): 5 s on one shared H100.", "rev-vdW-DF2 force constants of an adsorbate by finite differences in our DFT code (69 atoms): 713 s on 16 vCPUs (Intel Xeon)."]}